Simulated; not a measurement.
{"formula": "Ni4Nb2O9", "space_group": "Pbcn", "property": "lattice thermal conductivity", "of": {"temperature_K": 300}, "method": {"name": "the phonons' Boltzmann equation with three-phonon, four-phonon and isotope scattering but none by spins, and wave-like tunnelling between branches, on forces from r²SCAN+U", "program": "The DFT code, phono3py 4.13 and FourPhonon 1.3, with our own scripts for the force constants", "known_error": "Our test against measurement left out runs that failed such a check."}, "notes": ["The forces are those of the ferrimagnetic state that was calculated, at 0 K. Heat that the spins carry is left out, and so is their scattering of phonons. That scattering would lower the lattice's part, above all where the spins are disordered. In our test at 300 K, MnF₂, MnO and MnTe, and NiO and Fe₂O₃ with a U, came out at 0.7 to 1.4 times their measured conductivities, but Cr₂O₃ at 3.4 times.", "An element's sites are numbered in the order in which the structure lists them.", "Wavevectors q are in the reciprocal axes of the conventional cell.", "The remaining notes are on the crystal's structure and ground state.", "In our tests on oxides of divalent Mn or Ni, the gap in r²SCAN with a U was mostly too narrow, by up to 1.8 eV.", "r²SCAN+U can choose the wrong magnetic order, or give one to a crystal that really has none."], "caution": "Some of these results are doubtful; see the notes after them.", "structure": {"cell": {"a": 8.734, "b": 5.078, "c": 14.343}, "sites": [["Ni", "8d", 0.1638, -0.004, 0.187], ["Ni", "8d", 0.1649, 0.0067, 0.502], ["Nb", "8d", 0.0303, 0.5041, 0.8551], ["O", "4c", 0, 0.785, 0.25], ["O", "8d", 0.0048, 0.1652, 0.0856], ["O", "8d", 0.1491, 0.348, 0.2512], ["O", "8d", 0.1654, 0.3338, 0.5967], ["O", "8d", 0.1698, 0.3288, 0.9274]], "relaxed_in": "r²SCAN+U (U = 2.4 eV on Ni)", "starting_structure": "a measured one from the Crystallography Open Database"}, "values": {"conductivity_W_per_m_K": null}, "ground_state": {"method": "r²SCAN+U", "program": "dft", "energy_above_hull_meV_per_atom": 12, "magnetic_order": "ferrimagnetic"}, "notes_on_the_results": {"notes": ["The conductivity isn't settled, since the mesh of phonons is too coarse for it.", "The solution itself came to 5.65 W/(m K), as a mean over directions. That and the figures below may be far off, and count as no values. The force constants were fitted to the forces in 36 randomly displaced supercells, with Born charges found by perturbation theory with PBEsol+U, on the crystal as relaxed in that, with a U of 6.2 eV on Ni.", "By direction, the solution came to 5.18 W/(m K) along a, 6.92 along b and 4.86 along c.", "The heat capacity is 3.01 MJ/(m³ K). In displacements as large as classical thermal motion's, the cubic forces are 16% of the harmonic ones. The strongest bonds set that figure, which says little of a loosely held atom. Over all the modes, most of which carry little heat, the phonons' widths are on average 2.1% of their frequencies. Four-phonon collisions make 4% of the scattering of those that carry the heat.", "Half of the heat is carried by phonons below 66 cm⁻¹, and nine tenths below 136, in a spectrum that reaches 856. Half is carried by free paths of over 39 nm, in modes that hold 0.64% of the heat capacity. Half is carried by phonons that are faster than 3.3 km/s, and half by those that live longer than 11 ps. These medians follow whichever modes still carry the heat, so more scattering can raise them.", "By frequency, 22% of the heat is carried below 50 cm⁻¹, and from there, in steps of 25 cm⁻¹, the shares are 37, 18, 11, 2, 2, 1 and 2%, with 4% above 225. By branch, counted from the lowest at each wavevector, the first 6 carry 23, 25, 13, 9, 5 and 2%, and the other 174 together 22%.", "These are the 8 modes with the largest shares of the heat on this mesh of 63 wavevectors, each with its number of equivalent wavevectors, its frequency, speed and lifetime, and their joint share: branch 3 at q = (0, 1/7, 0), ×2, 66 cm⁻¹, 6.8 km/s, 20 ps, 6.3%; branch 2 at q = (0, 1/7, 1/3), ×4, 44 cm⁻¹, 3.5 km/s, 39 ps, 5.7%; branch 4 at q = (0, 0, 1/3), ×2, 54 cm⁻¹, 5.8 km/s, 22 ps, 4.3%; branch 1 at q = (1/3, 0, 1/3), ×4, 52 cm⁻¹, 3.3 km/s, 22 ps, 3.9%; branch 2 at q = (0, 1/7, 0), ×2, 34 cm⁻¹, 3.5 km/s, 44 ps, 3.8%; branch 5 at q = (0, 1/7, 1/3), ×4, 82 cm⁻¹, 6.3 km/s, 8.0 ps, 3.8%; branch 1 at q = (1/3, 1/7, 1/3), ×8, 60 cm⁻¹, 3.2 km/s, 13 ps, 3.5%; branch 1 at q = (1/3, 0, 0), ×2, 46 cm⁻¹, 3.6 km/s, 24 ps, 3.3%. The modes nearest Γ also stand for the longer waves that the mesh misses, so their shares, and those of the lowest frequencies, depend on the mesh.", "It would be 4% higher without four-phonon scattering, 1% higher with one isotope of each element, and the same by relaxation times. Tunnelling between modes gives 12% of it, or 0.68 W/(m K), which is left out of the shares of the heat above. Our own correction for the longest sound waves, which phono3py's mesh samples poorly, gives 18% of the conductivity. In grains of 100 nm, whose walls scatter every phonon, it is 3.94 W/(m K), or 70% as much. That includes 0.68 W/(m K) of tunnelling, which was calculated again with the walls' scattering added to the modes' widths. Of the heat in those grains, tunnelling aside, half is carried below 79 cm⁻¹ and nine tenths below 181, and the lowest three branches carry 52%. With tunnelling, the conductivity within such a grain is 3.79 W/(m K) along a, 4.67 along b and 3.34 along c. Tunnelling isn't calculated again for the mean values without four-phonon scattering and with one isotope of each element, but is held at 0.68 W/(m K).", "By the fitted force constants, the lowest optical mode at Γ is 73 cm⁻¹, moving the atoms mostly along b, with 42% of its kinetic energy on Ni (38% on Ni2), 39% on Nb and 19% on O; and the lowest mode of the waves that double the cell, at q = (0, 0, 1/2), is 40 cm⁻¹, moving the atoms mostly along b, with 42% of its kinetic energy on Ni (22% on Ni2 and 20% on Ni1), 34% on Nb and 24% on O. Under 40 cm⁻¹ the fit can be off by tens of cm⁻¹, and can hide a weak instability. A mode can be low because its atoms are heavy, so these shares needn't show which atom is held most loosely.", "A separate calculation of its harmonic spectrum, by frozen waves, found no imaginary mode at its own wavevectors.", "The remaining notes are on the crystal's structure and ground state.", "Its opposed Ni moments are equal, as in an antiferromagnet, and it counts as ferrimagnetic only because no symmetry relates their sites."]}, "run_times": {"this_property": ["Drawing of randomly displaced supercells: 6 s on 4 vCPUs (AMD EPYC).", "r²SCAN+U single point, 5 runs (spin-polarised): from 4 s (240 atoms, 1 k-point) to 8 s (180 atoms, 2×2×2 k-mesh) on one H100 GPU, summing to 28 s.", "r²SCAN+U single point, 29 runs (spin-polarised): from 74 s (300 atoms, 1 k-point) to 7.2 min (300 atoms, 2 k-points) on 16 vCPUs, summing to 69 min.", "r²SCAN+U single point, 6 runs (180 atoms, 2 k-points, spin-polarised): 2.4 to 4.7 min each on 4 vCPUs, summing to 20 min.", "PBEsol+U single point (60 atoms, 16 k-points, spin-polarised): 1.7 min on 4 vCPUs (Intel Xeon).", "PBEsol+U single point (60 atoms, 60 k-points, spin-polarised): 51 s on 16 vCPUs (AMD EPYC).", "PBEsol+U relaxation (60 atoms, 16 k-points, spin-polarised, 5 steps): 28 s on 16 vCPUs (AMD EPYC).", "PBEsol+U single point with band energies, 2 runs (60 atoms, 60 k-points, spin-polarised): 5 s (bands at 30 k-points) and 5 s (bands at 48 k-points) on one H100 GPU.", "PBEsol+U DFPT permittivity and Born charges with their ground state (60 atoms, 30 k-points, spin-polarised): 6.9 min on one H100 GPU.", "phono3py and FourPhonon, phonon Boltzmann transport with three-phonon scattering and randomly sampled four-phonon processes, after a fit of force constants to given forces (60 atoms, 63 three-phonon q-points): 16 min on 16 vCPUs (AMD EPYC).", "Together these used 24 vCPU-hours and 7.6 min of an H100."]}}